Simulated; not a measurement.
{"formula": "LaRhP2", "space_group": "R-3m", "property": "optical response and colour of a metal", "method": {"name": "r²SCAN", "program": "dft", "known_error": "In our tests on 21 metals, its reflectance near 633 nm missed the measured one by 4 percentage points in the median, but by 19 to 28 in copper, TiN and AuAl₂, and in an earlier test by 38 in VN."}, "notes": ["The spectrum is that of independent particles, without local fields or spin–orbit coupling. The free electrons' damping isn't calculated, but taken as 0.1 eV. The transitions between bands are smeared by 0.1 eV, and their lifetimes, which would smooth peaks and dips, are left out.", "A reflectance is a flat surface's at normal incidence, and the colour is that of its mirror reflection in daylight. They and ε are means over polarisations. The film is free-standing and has that mean ε, and the sunlight is AM1.5G. The sphere is far smaller than the wavelength, and a value for a range is a mean over photon energy.", "r²SCAN misplaces the f levels of La, so the transitions from or to them are unreliable."], "caution": "Some of these results are doubtful; see the notes after them.", "structure": {"cell": {"a": 3.928, "c": 16.813}, "sites": [["La", "3a", 0, 0, 0], ["Rh", "3b", 0, 0, 0.5], ["P", "6c", 0, 0, 0.2243]], "relaxed_in": "r²SCAN", "starting_structure": "a calculated one from the Alexandria database"}, "values": {"unscreened_plasma_energy_of_free_electrons_eV": null, "polarisation_of_plasmon_and_onset": "none, as they are those of the mean ε", "lowest_plasmon_eV": null, "interband_onset_eV": null, "reflectance_percent": {"450 nm": 46, "550 nm": 47, "633 nm": 49, "650 nm": 50}, "permittivity_at_633_nm": {"ε1": 6.4, "ε2": 19}, "interband_ε2": {"0.5 eV": 26, "0.75 eV": 29, "1 eV": 27, "1.25 eV": 25, "1.5 eV": 24, "2 eV": 19, "3 eV": 15, "5 eV": 8.6}, "colour_CIELAB": {"L*": 74, "a*": 2, "b*": 1, "C*": 2}, "sunlight_absorbed_by_an_opaque_piece_percent": 50, "daylight_through_a_10_nm_film_percent": 26, "width_of_hyperbolic_range_eV": 0.0, "absorption_of_a_small_sphere_in_water_um2_per_um3": {"400 to 700 nm": 12, "700 to 1350 nm": 3.8}, "mean_interband_ε2_from_800_to_2500_nm": 26}, "ground_state": {"method": "r²SCAN", "program": "dft", "energy_above_hull_meV_per_atom": 90, "magnetic_order": "none"}, "notes_on_the_results": {"notes": ["In this method it is a semimetal, whose few free carriers depend on how the Fermi level is smeared. Their plasma energy comes out about 0.6 eV (0.7 across c and 0.4 along c), which is too rough to count as a value, and the plasmon gets none either.", "Up to 8 eV, the mean ε₂ of the transitions between bands has local peaks of 30 at 0.8 eV and 12 at 6.2 eV. It is already over 1 at 0.3 eV, the lowest energy that is looked at, so no onset is given.", "At 633 nm, depending on the polarisation, it reflects 52% across c and 43% along c, a contrast of 9 points.", "The absorption of a small sphere of it in water has no strong, clear peak between 0.5 and 5 eV, but rises to 51 μm² per μm³ by 5 eV. The sphere's plasmon needs ε₁ near −3.5 and a small ε₂.", "From 4.01 eV to 4.75 eV, ε₁ is negative for one polarisation and positive for another. But to count as hyperbolic it has to be larger in size than ε₂ in both, and no such range is 0.05 eV wide. Within that stretch it comes nearest at 4.40 eV, where ε is −2.9 + 10i across c and 5.2 + 11i along c.", "The remaining notes are on the crystal's structure and ground state.", "The ground state's bands, in r²SCAN, touch or overlap only slightly, and that functional can close a real gap."]}, "run_times": {"this_property": ["r²SCAN single point with independent-particle optics (4 atoms, 864 k-points, 59 bands, k·p interpolation between the k-points): 28 s on 4 vCPUs (AMD EPYC)."]}}